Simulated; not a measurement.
{"formula": "Rb4Hg2O", "space_group": "C2/m", "property": "optical response and colour of a metal", "method": {"name": "r²SCAN", "program": "dft", "known_error": "In our tests on 21 metals, its reflectance near 633 nm missed the measured one by 4 percentage points in the median, but by 19 to 28 in copper, TiN and AuAl₂, and in an earlier test by 38 in VN."}, "notes": ["The spectrum is that of independent particles, without local fields or spin–orbit coupling. The free electrons' damping isn't calculated, but taken as 0.1 eV. The transitions between bands are smeared by 0.1 eV, and their lifetimes, which would smooth peaks and dips, are left out.", "A reflectance is a flat surface's at normal incidence, and the colour is that of its mirror reflection in daylight. They and ε are means over polarisations. The film is free-standing and has that mean ε, and the sunlight is AM1.5G. The sphere is far smaller than the wavelength, and a value for a range is a mean over photon energy. The dip is the lowest clear local minimum from 390 to 750 nm, and its place is only rough.", "Local fields would change ε most for light polarised perpendicular to its layers.", "The lowest plasmon is taken as the first energy at which ε₁ rises through zero with an ε₂ under 2, or under 5 if that zero is sharp. The strongest peak of energy loss can lie far higher."], "structure": {"cell": {"a": 17.376, "b": 4.268, "c": 7.291, "beta": 90.63}, "sites": [["Rb", "4i", 0.1459, 0, 0.8781], ["Rb", "4i", 0.4591, 0, 0.7677], ["Hg", "4i", 0.2146, 0, 0.3874], ["O", "2a", 0, 0, 0]], "relaxed_in": "r²SCAN", "starting_structure": "a calculated one from the Alexandria database"}, "values": {"unscreened_plasma_energy_of_free_electrons_eV": 1.91, "least_unscreened_plasma_energy_over_polarisations_eV": 0.88, "polarisation_of_plasmon_and_onset": "in the direction in which the crystal conducts best", "lowest_plasmon_eV": 2.32, "interband_onset_eV": null, "width_of_clear_window_above_plasmon_eV": 0.0, "reflectance_percent": {"450 nm": 18, "550 nm": 21, "633 nm": 26, "650 nm": 27}, "permittivity_at_633_nm": {"ε1": 0.81, "ε2": 3.2}, "dip_in_reflectance": {"wavelength_nm": 410, "reflectance_percent": 7}, "interband_ε2": {"0.5 eV": 18, "0.75 eV": 8.7, "1 eV": 7.1, "1.25 eV": 6.7, "1.5 eV": 4.9, "2 eV": 3.2, "3 eV": 1.4, "5 eV": 2.1}, "colour_CIELAB": {"L*": 54, "a*": 1, "b*": 9, "C*": 9}, "sunlight_absorbed_by_an_opaque_piece_percent": 63, "daylight_through_a_10_nm_film_percent": 71, "width_of_hyperbolic_range_eV": 0.54, "absorption_of_a_small_sphere_in_water_um2_per_um3": {"400 to 700 nm": 27, "700 to 1350 nm": 22}, "mean_interband_ε2_from_800_to_2500_nm": 7.9}, "ground_state": {"method": "r²SCAN", "program": "dft", "energy_above_hull_meV_per_atom": 36, "magnetic_order": "none"}, "notes_on_the_results": {"notes": ["The free electrons' plasma energy is 1.91 eV (2.9 along b, 1.3 at 33° from c and 0.9 at 34° from a). The plasmon is given for light polarised in the direction in which the crystal conducts best. With the transitions between bands, the lowest plasmon lies at 2.32 eV, where that polarisation's ε₁ rises through zero and ε₂, with the free electrons' part, is 1.7.", "Up to 8 eV, the mean ε₂ of the transitions between bands has a local peak of 4.9 at 4.2 eV. For light polarised in the direction in which the crystal conducts best, the ε₂ of the transitions between bands is already over 1 at 0.3 eV, the lowest energy that is looked at, so no onset is given. It is over 1 at the plasmon, so no clear window, in which it would stay under 1, opens there.", "At 633 nm, by axis, ε is −1.1 + 1.9i along b, 1.1 + 3.4i at 7° from a and 2.5 + 4.2i nearly perpendicular to the ab plane. Depending on the polarisation, the reflectance runs from 19 to 37%, a contrast of 18 points.", "Between 0.5 and 5 eV, a small sphere of it in water absorbs with its most prominent peak at 4.52 eV, where its cross-section for each volume is 101 μm² per μm³ and ε is −3.2 + 2.0i for the polarisation that absorbs most. The sphere's plasmon needs ε₁ near −3.5 and a small ε₂.", "From 0.42 eV to 0.96 eV the crystal is hyperbolic: ε₁ is negative for one polarisation and positive for another, and in both larger in size than ε₂. The loss matters least at 0.84 eV, where ε is −27 + 7.5i along b and 9.6 + 6.6i at 41° from a. Its lower end is set by the positive ε₁, and just beyond it ε is 7.0 + 7.0i at 43° from c. Its upper end is set by the positive ε₁, and just beyond it ε is 10 + 10i at 39° from a. The next widest such range is from 4.39 to 4.64 eV."]}, "run_times": {"this_property": ["r²SCAN single point with independent-particle optics (7 atoms, 240 k-points, 120-point k-mesh for the optics, 114 bands, k·p interpolation between the k-points): 1.9 min on 4 vCPUs (Intel Xeon)."]}}